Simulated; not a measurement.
{"formula": "CaWO4", "space_group": "I4_1/a", "property": "a first look at the phonon spectrum and its stability", "method": {"name": "harmonic phonons in a learned potential, starting from the crystal as relaxed in r²SCAN", "program": "the learned potential PET-OMat", "settings": {"potential": "PET-OMat"}, "run_in": "PET-OMat", "by_quantity": ["standard entropy: PET-OMat, harmonic, on a structure that the potential relaxed and DFT didn't, at 298 K", "heat capacity: PET-OMat, harmonic, at constant volume, on a structure that the potential relaxed and DFT didn't, at 298 K", "highest phonon at Γ without LO–TO splitting: PET-OMat, harmonic, on a structure that the potential relaxed and DFT didn't"], "in_general": "The potential, and not DFT, relaxes the crystal. Force constants come from moving each atom in a supercell. A potential has no electric fields or spins, so the LO–TO splitting is missing. In PET-MAD, 14 of 217 non-magnetic crystals known at room temperature have imaginary modes, and nine in ten of the stable ones' entropies lie within 8% of measured ones (CRC Handbook; Robie and Hemingway, 1995). The potential gives the forces, and no DFT is run. Our own scripts relax the crystal, and find the force constants and frequencies at the calculated wavevectors. phonopy interpolates, and the scripts sum over its modes."}, "notes": ["Dispersion: every mode's frequency in cm⁻¹ along three lines from Γ, in the reciprocal axes of the conventional cell, up to the wave that doubles the primitive cell. A point with * is interpolated."], "caution": "Some of these results are doubtful; see the notes after them.", "structure": {"origin_choice": 2, "cell": {"a": 5.241, "c": 11.345}, "sites": [["Ca", "4a", 0, 0.25, 0.125], ["W", "4b", 0, 0.25, 0.625], ["O", "16f", 0.1539, 0.0086, 0.7109]], "relaxed_in": "r²SCAN", "starting_structure": "a measured one from the Crystallography Open Database"}, "values": {"has_no_imaginary_phonon_by_a_learned_potential": true, "lowest_optical_phonon_at_Γ_(negative_if_imaginary)_by_a_learned_potential_in_cm⁻¹": 68, "highest_phonon_at_Γ_without_the_LO_shift_by_a_learned_potential_in_cm⁻¹": 854, "lowest_phonon_among_the_waves_that_double_the_cell_(negative_if_imaginary)_by_a_learned_potential_in_cm⁻¹": 30, "most_imaginary_phonon_(negative_or_0_if_there_is_none)_by_a_learned_potential_in_cm⁻¹": 0, "top_of_the_phonon_spectrum_by_a_learned_potential_in_cm⁻¹": 872, "mean_phonon_frequency_by_a_learned_potential_in_cm⁻¹": 349, "ratio_of_the_lowest_phonon_gap's_upper_edge_to_its_lower_(1_if_there_is_no_gap)_by_a_learned_potential": 1.07, "zero-point_energy_by_a_learned_potential_in_meV_per_atom": 64.9, "vibrational_entropy_at_298_K_by_a_learned_potential_in_J/(K·mol_of_atoms)": 23.0, "harmonic_heat_capacity_at_298_K_by_a_learned_potential_in_J/(K·mol_of_atoms)": 19.2}, "notes_on_the_results": {"notes": ["Harmonic phonons in the learned potential PET-OMat, which learned PBE, from moving each atom in a supercell at least 10 Å across. The potential itself relaxed the crystal, to 13.56 Å³ per atom, and every value here is for that structure, which DFT didn't relax. The potential has no electric fields, so a polar insulator's LO–TO splitting is missing, and the top of its spectrum may be too low. PET-OMat learned the oxides and fluorides of W with a Hubbard U.", "Stability: no mode is imaginary at the wavevectors that were calculated. Between them the interpolation dips to 12i cm⁻¹ in a few modes, which is probably its own error.", "At Γ the optical modes are at 68, 108 (×2), 125 (×2), 151, 182 (×2), 187 (×2), 203, 204, 208, 248, 266 (×2), 280 (×2), 305, 306, 379 (×2), 381, 408, 415, 739, 751 (×2), 760 (×2), 791, 850 and 854 cm⁻¹. The whole spectrum's top is 872 cm⁻¹.", "On the zone's boundary, where a wave doubles the cell, the lowest mode at each point is 30 cm⁻¹ at q = (1/2, 0, 1/2), 43 cm⁻¹ at q = (0, 0, 1) and 65 cm⁻¹ at q = (1/2, 1/2, 0). The softest has 74% of its kinetic energy on W and 21% on O. O moves furthest. Here q is in the reciprocal axes of the conventional cell.", "Branches, with each element's share of their kinetic energy: 6 from 0 to 117 cm⁻¹ (76% W, 19% O); 22 from 125 to 415 cm⁻¹ (71% O, 26% Ca); 8 from 739 to 872 cm⁻¹ (91% O). The widest gap between them spans 324 cm⁻¹. The lowest gap runs from 117 to 125 cm⁻¹, and the frequency of its upper edge is 1.07 times that of its lower edge.", "The mean frequency is 349 cm⁻¹. By element it is 188 for Ca, 173 for W and 433 for O. At 298 K the root-mean-square displacement along one axis, averaged over all directions, is 0.131 Å for Ca, 0.139 Å for W and 0.149 Å for O. No displacement here counts as a value, and each may be far off, since they rest on the longest waves, which the interpolation makes too soft.", "The zero-point energy is 64.9 meV per atom, and the vibrational free energy, with it, is 30 meV per atom at 298 K, −67 at 600 K and −251 at 1000 K. At 298 K the entropy is 23.0 and the heat capacity at constant volume 19.2 J/(K·mol of atoms), which is 77% of 3R. These leave out anharmonicity, thermal expansion and any part of the electrons or spins.", "Along (ζ, 0, 0), ζ = 0: 0 (×3), 68, 108 (×2), 125 (×2), 151, 182 (×2), 187 (×2), 203, 204, 208, 248, 266 (×2), 280 (×2), 305, 306, 379 (×2), 381, 408, 414, 739, 751 (×2), 760 (×2), 791, 850, 854; ζ = 1/2*: 37, 40, 85, 92, 107, 108, 131, 143, 162, 174, 179, 187, 187, 193, 209, 232, 233, 244, 284, 300, 305, 341, 343, 371, 374, 384, 392, 399, 741, 745, 753, 765, 785, 845, 859, 861; ζ = 1: 43 (×2), 60 (×2), 81 (×2), 135 (×2), 164 (×2), 179 (×2), 193 (×2), 206 (×2), 216 (×2), 318 (×2), 328 (×2), 352 (×2), 378 (×2), 406 (×2), 741 (×2), 772 (×2), 819 (×2), 863 (×2).", "Along (ζ, ζ, 0), ζ = 0: as above; ζ = 1/4*: 28, 35, 65, 98, 100, 107, 141, 147, 153, 164, 176, 179, 207, 211, 213, 232, 233, 266, 271, 276, 287, 320, 350, 359, 376, 381, 392, 410, 749, 753, 757, 764, 772, 801, 858, 861; ζ = 1/2: 65 (×2), 91 (×2), 99 (×2), 151 (×2), 167 (×2), 182 (×2), 192 (×2), 210 (×2), 255 (×2), 290 (×2), 317 (×2), 360 (×2), 369 (×2), 394 (×2), 746 (×2), 761 (×2), 804 (×2), 863 (×2).", "Along (0, 0, ζ), ζ = 0: as above; ζ = 1/2*: 24 (×2), 58, 63, 94 (×2), 132 (×2), 147, 172 (×2), 193 (×2), 201, 203, 224 (×2), 232, 270, 313 (×2), 317, 324, 372, 379 (×2), 407, 412, 745 (×2), 767 (×2), 779, 802, 849, 868; ζ = 1: 43 (×2), 60 (×2), 81 (×2), 135 (×2), 164 (×2), 179 (×2), 193 (×2), 206 (×2), 216 (×2), 318 (×2), 328 (×2), 352 (×2), 378 (×2), 406 (×2), 741 (×2), 772 (×2), 819 (×2), 863 (×2)."], "on_the_method": {"caveats": ["Stability: no mode is imaginary at the wavevectors that were calculated. Between them the interpolation dips to 12i cm⁻¹ in a few modes, which is probably its own error."]}}, "run_times": {"this_calculation": ["The learned potential PET-OMat, relaxation, and finite-displacement phonons in a supercell (96 atoms, 72 displacements): 26 s on 4 vCPUs (AMD EPYC).", "phonopy, phonon spectrum and thermal properties from given force constants (12 atoms): 2 s on 4 vCPUs (AMD EPYC).", "phonopy, phonon dispersion from given force constants (12 atoms): 1 s on 4 vCPUs (AMD EPYC).", "Together these used 1.9 vCPU-minutes."]}}